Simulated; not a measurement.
{"formula": "Rb2NbO3F", "space_group": "I4mm", "property": "spin–orbit splittings at the band edges", "method": {"name": "r²SCAN with spin–orbit coupling", "program": "dft", "known_error": "In our tests on 11 semiconductors with no atom heavier than tellurium, r²SCAN's split-off energies were typically 5% under the measured ones (in Carrier and Wei, arXiv:cond-mat/0403409), while its gaps are usually too narrow, and its spin splittings have had only one test against measurement (Sakano et al., arXiv:1205.3005)."}, "notes": ["The bands, and so the gap, were made self-consistent with spin–orbit coupling, with no atom moved.", "Coordinates of k are in the reciprocal axes of the conventional cell.", "The remaining notes are on the crystal's structure and ground state.", "The gap in r²SCAN is typically 20 to 30% too narrow, by our tests."], "structure": {"cell": {"a": 3.998, "c": 14.522}, "sites": [["Rb", "2a", 0, 0, 0], ["Rb", "2a", 0, 0, 0.3095], ["Nb", "2a", 0, 0, 0.6485], ["O", "2a", 0, 0, 0.5237], ["O", "4b", 0, 0.5, 0.1634], ["F", "2a", 0, 0, 0.8042]], "relaxed_in": "r²SCAN", "starting_structure": "a calculated one, made by putting other elements into a structure from the Materials Project or the Crystallography Open Database and relaxing it with the learned potential PET-OMat"}, "values": {"r²SCAN_gap_without_the_coupling_eV": 2.06, "r²SCAN_gap_with_the_coupling_eV": 2.06, "valence_top_at": "zone-boundary point k = (0.5, 0.5, 0.5)", "conduction_bottom_at": "Γ", "valence_spin_splitting_meV": 0, "conduction_spin_splitting_meV": 0, "conduction_spin_splitting_coefficient_α_eV_Å": "under 0.05"}, "ground_state": {"method": "r²SCAN", "program": "dft", "energy_above_hull_meV_per_atom": 0, "magnetic_order": "none"}, "notes_on_the_results": {"notes": ["Without the coupling, neither edge is a threefold level that lies clear of the other bands, so no split-off energy is given.", "Spins at the valence edge: the band's two branches lie within 1 meV of each other. The edge is a valley away from the k-points at which time reversal makes them meet, so it has no linear coefficient.", "Spins at the conduction edge: the band's two branches lie within 1 meV of each other. Near Γ they have no splitting that is linear in k, or one with a coefficient under 0.05 eV Å. The fit gives about 0.008, which is too small to be resolved here."]}, "run_times": {"this_property": ["r²SCAN+SOC single point with band energies (7 atoms, 72 k-points, with a search for the band edges over many further k-points): 13 s on 16 vCPUs (Intel Xeon)."]}}